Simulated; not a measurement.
{"formula": "C10H16ClNO", "space_group": "P2_1", "property": "relaxed structure and formation energy", "method": {"name": "r²SCAN+rVV10", "program": "dft", "known_error": "On molecular and organic crystals with hydrogen in our tests, none with a Hubbard U, it put 14 formation energies 0.1 eV per atom below their measured enthalpies, and made volumes 5% too small, on average. Its competing phases and elements may have used any of our builds. Put on one zero, their energies agreed within 0.13 meV per atom in nine of ten, but about one magnetic run in fifty ended in another state."}, "notes": ["The hull is built from a list of measured and predicted phases of these elements, in the same method. Most of those were relaxed by a learned potential and then loosely by DFT, which in a few left the potential's cell as it was.", "The formation energy leaves out zero-point energy, which matters with so much hydrogen, and in our tests those of compounds rich in N–H bonds lay 0.06 to 0.19 eV per atom below their measured enthalpies.", "The cohesive energy is relative to free atoms, and not to free molecules.", "An organic compound can lie far above the hull and still keep, since its bonds change only over high barriers.", "The groups are judged by their atoms' distances, and leave out bonds to metals.", "A label such as C1 counts that element's sites, in the structure's order.", "The formation energy is relative to graphite, H₂ molecules, O₂ molecules, N₂ molecules and Cl₂ molecules.", "Our list of phases has no other structure of this formula, so none was compared.", "In a crystal of molecules, the gap in r²SCAN+rVV10 was typically 35 to 45% narrower than by G₀W₀ in our tests."], "values": {"formation_energy_eV_per_atom": -0.239, "energy_above_hull_meV_per_atom": 128, "cohesive_energy_eV_per_atom": 4.5, "band_gap_eV": 4.39, "gap_is_direct": true, "least_direct_gap_eV": 4.39, "density_g_per_cm3": 1.29, "volume_Å3_per_atom": 8.96, "magnetic_order": "none", "covalent_groups_of_non_metals_per_formula_unit": {"C10H16NO": 1}, "dimensions_of_bonding": 0, "is_polar": true, "nearest_neighbours_Å": {"H–O": 0.98, "H–N": 1.04, "C–H": 1.08, "C–C": 1.39, "H–Cl": 2.13}, "neighbours": {"C1": "3 H at 1.09 Å and 1 C at 1.52 Å", "C2, C4, C5, C7 and C9": "1 H at 1.08 to 1.09 Å and 2 C at 1.39 to 1.40 Å (C–C–C 120°)", "C3": "3 H at 1.09 Å and 1 N at 1.48 Å", "C6": "1 H at 1.09 Å, 1 N at 1.50 Å and 2 C at 1.52 and 1.53 Å", "C8": "3 C (1 at 1.39, 1 at 1.40 and 1 at 1.51 Å)", "C10": "1 H at 1.10 Å, 1 O at 1.41 Å and 2 C at 1.51 and 1.53 Å", "H1, H2, H3, H4, H5, H6, H7, H8, H9, H10, H12, H13 and H16": "1 C at 1.08 to 1.10 Å", "H11 and H14": "1 N at 1.04 Å, facing 1 Cl at 2.13 to 2.14 Å (N–H···Cl 159 to 165°)", "H15": "1 O at 0.98 Å, facing 1 Cl at 2.14 Å (O–H···Cl 152°)", "O": "1 H at 0.98 Å and 1 C at 1.41 Å", "N": "2 H at 1.04 Å (109° apart) and 2 C at 1.48 and 1.50 Å (C–N–C 115°)", "Cl": "3 H (1 at 2.13 and 2 at 2.14 Å)"}, "lowest_mixture_of_other_formulas": [{"formula": "CH4", "space_group": "I-43m", "share_of_atoms": 0.431, "formation_energy_eV_per_atom": -0.258, "structure_is_from": "the Materials Project"}, {"formula": "C", "share_of_atoms": 0.259}, {"formula": "NH4Cl", "space_group": "P-43m", "share_of_atoms": 0.207, "formation_energy_eV_per_atom": -0.706, "structure_is_from": "the Materials Project"}, {"formula": "H2O", "space_group": "R-3", "share_of_atoms": 0.103, "formation_energy_eV_per_atom": -1.067, "structure_is_from": "the Materials Project"}], "energy_above_that_mixture_meV_per_atom": 128}, "structure": {"cell": {"a": 7.135, "b": 6.122, "c": 12.126, "beta": 101.09}, "sites": [["C", "2a", 0.0438, 0, 0.3112], ["C", "2a", 0.1649, 0.3173, 0.9899], ["C", "2a", 0.2114, 0.6071, 0.456], ["C", "2a", 0.1972, 0.1623, 0.9119], ["C", "2a", 0.2235, 0.2769, 0.1043], ["C", "2a", 0.2277, 0.8812, 0.3041], ["C", "2a", 0.288, 0.9667, 0.9483], ["C", "2a", 0.3143, 0.0816, 0.1412], ["C", "2a", 0.3463, 0.9265, 0.0624], ["C", "2a", 0.3757, 0.0287, 0.2645], ["H", "2a", 0.015, 0.5742, 0.7698], ["H", "2a", 0.0715, 0.1299, 0.3736], ["H", "2a", 0.0633, 0.3895, 0.667], ["H", "2a", 0.0666, 0.6579, 0.4591], ["H", "2a", 0.0941, 0.4703, 0.9628], ["H", "2a", 0.1567, 0.193, 0.8225], ["H", "2a", 0.1983, 0.3971, 0.1655], ["H", "2a", 0.2102, 0.4711, 0.3982], ["H", "2a", 0.2011, 0.7409, 0.2474], ["H", "2a", 0.2859, 0.5598, 0.5395], ["H", "2a", 0.3288, 0.9143, 0.4774], ["H", "2a", 0.3155, 0.847, 0.8873], ["H", "2a", 0.4187, 0.7747, 0.0905], ["H", "2a", 0.4537, 0.7362, 0.4128], ["H", "2a", 0.5, 0.3076, 0.3236], ["H", "2a", 0.5102, 0.9362, 0.2749], ["O", "2a", 0.3966, 0.2119, 0.3369], ["N", "2a", 0.3171, 0.7913, 0.4172], ["Cl", "2a", 0.3058, 0.0734, 0.6306]], "relaxed_in": "r²SCAN+rVV10", "before_relaxation": {"source": "a measured one from the Crystallography Open Database", "space_group": "P2_1", "cell": {"a": 7.256, "b": 6.123, "c": 12.549, "beta": 102.22}, "sites": [["C", "2a", 0.0321, 0, 0.3037], ["C", "2a", 0.1663, 0.292, 0.989], ["C", "2a", 0.1985, 0.6207, 0.455], ["C", "2a", 0.2084, 0.1319, 0.9201], ["C", "2a", 0.2153, 0.2642, 0.1014], ["C", "2a", 0.2203, 0.887, 0.3033], ["C", "2a", 0.3046, 0.9446, 0.9627], ["C", "2a", 0.3108, 0.0764, 0.1455], ["C", "2a", 0.3557, 0.9178, 0.0753], ["C", "2a", 0.3635, 0.0352, 0.2672], ["H", "2a", 0.0124, 0.5713, 0.7651], ["H", "2a", 0.0494, 0.1062, 0.3612], ["H", "2a", 0.0587, 0.3932, 0.6849], ["H", "2a", 0.0758, 0.6724, 0.4602], ["H", "2a", 0.096, 0.4322, 0.961], ["H", "2a", 0.185, 0.1512, 0.846], ["H", "2a", 0.185, 0.3762, 0.147], ["H", "2a", 0.1855, 0.5014, 0.4043], ["H", "2a", 0.19, 0.7582, 0.259], ["H", "2a", 0.2653, 0.5722, 0.5253], ["H", "2a", 0.304, 0.9082, 0.46], ["H", "2a", 0.339, 0.8192, 0.917], ["H", "2a", 0.406, 0.7762, 0.103], ["H", "2a", 0.427, 0.7312, 0.411], ["H", "2a", 0.456, 0.3312, 0.325], ["H", "2a", 0.4866, 0.9626, 0.2839], ["O", "2a", 0.374, 0.2263, 0.3322], ["N", "2a", 0.3064, 0.8024, 0.416], ["Cl", "2a", 0.3203, 0.0835, 0.6265]]}}, "measured": ["Measured at 150 K: a = 7.256 Å, b = 6.123 Å, c = 12.549 Å and β = 102.22° (Acta Crystallographica B, 2006; COD 2100467). The relaxed volume is 4.6% smaller. In the measured cell, the relaxed fractional coordinates put every atom but H within 0.23 Å of its measured place, and every H within 0.41 Å. A measured place of H is often rough, above all where it was found with X-rays, which hardly see H and put it too near the atom that it is bonded to."], "notes_on_the_results": {"notes": ["DFT reaches this structure both by itself and after a learned potential has taken the relaxation's first steps. No distortion of lower symmetry was looked for, except any that an order of spins or orbitals brings, so the crystal may be unstable against one.", "The strongest bonds, judged by their lengths, form separate C₁₀H₁₆ON groups and single Cl atoms, and the shortest contact between those is H–Cl at 2.13 Å. Between atoms other than H it is O–Cl at 3.04 Å.", "No moments survive from a start with parallel spins.", "The band gap is direct, at Γ."]}, "run_times": {"relaxation_and_ground_state": ["The learned potential PET-MAD, first guess at the structure, which DFT may not use (58 atoms): 45 s on 4 vCPUs (AMD EPYC).", "r²SCAN+rVV10 single point, 2 runs (58 atoms, 18 k-points, spin-polarised): 14 to 17 s each on 16 vCPUs (AMD EPYC).", "r²SCAN+rVV10 relaxation, 4 runs (58 atoms): from 19 s (12 k-points, 9 steps) to 28 s (18 k-points, 14 steps) on 16 vCPUs (AMD EPYC), summing to 95 s.", "r²SCAN+rVV10 single point with band energies, 2 runs (58 atoms, 18 k-points): 11 s (bands at 5 k-points) and 22 s (bands at 72 k-points) on 16 vCPUs (AMD EPYC).", "Together these used 45 vCPU-minutes."]}}